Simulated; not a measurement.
{"formula": "CoRh6Pt", "space_group": "C2/m", "property": "electric field gradients and quadrupole couplings", "method": {"name": "r²SCAN", "program": "dft", "known_error": "These runs use the DFT code's usual PAW data, as the ground state did."}, "notes": ["The gradients are for atoms at rest. Vzz is the tensor's principal value of largest size. A coupling is the size of eQVzz/h, for the isotope's tabulated quadrupole moment Q (Stone, IAEA, INDC(NDS)-0833, 2021). A site's number counts its element's sites in the structure's order.", "Spin–orbit coupling is left out, which can move the gradients at and beside Pt. In our tests it moved some heavy elements' by next to nothing, and Bi's in Bi₂Se₃ by over half.", "We haven't compared a gradient at Pt with measurement, so the known error doesn't cover it.", "The gradients are those of the magnetic state, whose order, uneven filling of the orbitals or slight distortion can give a site a gradient or an asymmetry that the structure's symmetry forbids. Where it makes a site's atoms differ, the largest is given. An NQR line leaves out the hyperfine field of that order, which would split it.", "The remaining notes are on the crystal's structure and ground state.", "r²SCAN puts the magnetic metals Cr, Fe and Co too low in energy beside many of their compounds, so one that has been made can seem unstable, most of all where that element is among its competing phases.", "r²SCAN can give a metal moments that are too large, or that the real one lacks, and can choose the wrong order."], "caution": "Some of these results are doubtful; see the notes after them.", "structure": {"cell": {"a": 8.483, "b": 3.802, "c": 7.575, "beta": 116.47}, "sites": [["Co", "2a", 0, 0, 0], ["Rh", "4i", 0.2457, 0, 0.3668], ["Rh", "4i", 0.2514, 0, 0.8807], ["Rh", "4i", 0.4983, 0, 0.757], ["Pt", "2c", 0, 0, 0.5]], "relaxed_in": "r²SCAN", "starting_structure": "a calculated one from the Alexandria database"}, "values": {"sites": {"Co": {"Vzz_1e21_V_per_m2": 3.17, "asymmetry": 0.13, "isotope": "59Co", "quadrupole_coupling_size_MHz": 32.2, "highest_NQR_line_MHz": 6.89}, "Rh1": {"Vzz_1e21_V_per_m2": 0.66, "asymmetry": 0.65}, "Rh2": {"Vzz_1e21_V_per_m2": 0.76, "asymmetry": 0.76}, "Rh3": {"Vzz_1e21_V_per_m2": 0.9, "asymmetry": 0.34}, "Pt": {"Vzz_1e21_V_per_m2": -1.76, "asymmetry": 0.39, "Vzz_axis": "along a"}}}, "ground_state": {"method": "r²SCAN", "program": "dft", "energy_above_hull_meV_per_atom": 35, "magnetic_order": "antiferromagnetic"}, "notes_on_the_results": {"notes": ["At Pt, a coarser mesh of k-points changes the gradient by 7%.", "By Löwdin's projections in the DFT code, Pt's d orbitals hold 8.86 electrons, and dxy + dx²−y² − (dxz + dyz)/2 − dz² is 0.00, with z along the axis of Vzz. These counts move charge from anions to cations, so they compare only between sites with like neighbours, and to about 0.03 electron. A positive imbalance makes Vzz more positive, but uneven p orbitals, which aren't counted, often outweigh it.", "The gradient at Pt is what is left of large parts that cancel.", "At Co, Rh1, Rh2 and Rh3, a coarser mesh of k-points may change the gradient by up to a quarter, or by 0.04 × 10²¹ V/m² where it is small."]}, "run_times": {"this_property": ["r²SCAN single point with electric field gradients (16 atoms, 960 k-points, spin-polarised): 8.6 min on 16 vCPUs (Intel Xeon).", "r²SCAN single point with electric field gradients on a coarser k-mesh as a check (16 atoms, 432 k-points, spin-polarised): 1.8 min on 16 vCPUs (Intel Xeon).", "r²SCAN single point (16 atoms, 507 k-points, spin-polarised): 1.9 min on 16 vCPUs (AMD EPYC).", "Together these used 3.3 vCPU-hours."]}}